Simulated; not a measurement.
{"material": "amorphous SiO₂/largely crystalline HfO₂ with an oxide layer of 75% Sn and 25% Tc", "family": "dipole layers between amorphous silica and largely crystalline hafnia", "design": {"dopant": "Tc", "codopant": "Sn", "share": 75}, "added_cations_1e14_per_cm2": {"Sn": 5.44, "Tc": 1.81}, "method": "Learned potentials made this structure. NEP89 quenched the two films, and PET-MAD relaxed them, and then, with every mass set to 25 u, melted the middle of the stack at 5000 K, held it at 3200 K for 4.5 ps, cooled it to 1400 K in 9 ps and then to 100 K, and relaxed it. r²SCAN at 500 eV (PAW, Γ point, dipole correction) then relaxed it for up to 12 steps, towards 0.12 eV/Å. Atoms tagged 0 stayed where the potentials put them, and those tagged 2 moved as one body. The undoped stacks' and crystalline oxides' values were calculated beforehand in the DFT code, with the same PAW files. A threshold shift is the vacuum step of a blank, which is the same stack with a layer of HfO₂, less this stack's. In trials with Tc alone, no chain of bonds joined the silica to the hafnia in 8 of 11 cells. The shift of such a cell is that of two separate faces with the oxide between them, and not of a bonded gate stack.", "check_against_measurements": "This method missed its check: for six elements, differences between mean shifts were 0.32 V off, where 0.25 was allowed and predicting no change gives 0.44. That supports a large change's direction, and not its size. The other quantities are unchecked. No measured shift was compared for Sn. No measured shift was compared for Tc.", "limits": "There is no silicon channel, gate metal or fixed charge, and the layer was put at the interface by hand. The potentials have no explicit long-range electrostatics. PET-MAD's energies favour large dipoles more than r²SCAN's do, so it probably exaggerates differences between layers. The slab's free faces can set its gap. The melt's height is fixed by an assumed volume for each oxide, which the added thickness mostly repeats.", "note": "This is one small glass. Its step scatters from glass to glass by 0.6 to 1.2 V, depending on the layer, so only the mean of many is a prediction. A state's shares are as the DFT code divides it among the atoms, and another division would give other shares.", "zero_of_the_shifts": "The blank only adds HfO₂ to HfO₂, which should shift nothing, yet its vacuum step lies 0.26 ± 0.05 V from that of the stack with no layer, for an unknown cause. So the zero of these shifts is unsure by about that much, and those from the blank were mostly more negative than the measured ones.", "threshold_shift_of_all_cells_V": {"mean": 0.016, "standard_error": 0.079, "cells": 110, "mean_from_the_stack_with_no_layer": 0.303}, "r2SCAN": {"vacuum_step_hafnia_less_silica_eV": -0.364, "slab_gap_eV": 1.027, "highest_filled_state_shares": {"O": 0.95, "Si": 0.0, "Hf": 0.05, "Sn": 0.0, "Tc": 0.0}, "lowest_empty_state_shares": {"O": 0.5, "Si": 0.01, "Hf": 0.01, "Sn": 0.0, "Tc": 0.48}, "threshold_shift_V": -1.224, "largest_force_left_eV_per_angstrom": 0.359, "dopants": {"Sn": {"effective_coordination_number": 4.89, "oxygen_bond_angstrom": 2.013, "share_of_its_oxygens_on_Si": 0.21, "share_of_its_oxygens_on_Hf": 0.67}, "Tc": {"effective_coordination_number": 3.85, "oxygen_bond_angstrom": 1.712, "share_of_its_oxygens_on_Si": 0.12, "share_of_its_oxygens_on_Hf": 0.38}}, "Si_O_Si_bridges": 44, "oxygens_on_one_Si": 8, "O_O_bonds": 0}, "structure_from_the_learned_potentials": {"cell_angstrom": [10.5, 10.5, 30.0], "elements": "O Si O O Si O O O O O O O Si Si O O Si Si O O Si O O O O O O Si Si O Si Si O Si Si Si O Si O O O Si Si O O O O O Si Si O O Si Si O O O O O O Si O O O O Si O O O O Si O O O O Hf O O Hf O O O O O O O Hf O O O O O O Hf O O O O Hf O O O Hf Hf O O Hf Hf O O O O O O O O Hf O Hf O Hf Hf O Hf O Hf O Hf O Hf Hf O Hf O O Hf O Hf Hf O O Hf O Hf Sn Sn O O O Tc O O Sn O O Sn O O Sn O O O O O O O O Sn O O Tc", "tags": "111010100010011100000100100111111011000101011111000100100001010010110010122222112211112221212122112212111122211111121222122221212111212122211211111111111111111111111111111", "positions_angstrom": [[3.18, 4.418, 10.432], [1.899, 7.656, 11.76], [10.224, 1.627, 10.684], [10.174, 3.996, 5.146], [7.599, 2.355, 13.604], [6.128, 1.006, 5.624], [5.793, 1.403, 10.204], [4.032, 7.667, 8.248], [0.287, 7.834, 7.462], [8.171, 8.088, 7.812], [6.626, 1.286, 14.288], [9.475, 1.37, 5.538], [5.433, 10.312, 6.519], [2.951, 3.427, 9.168], [9.877, 8.591, 9.774], [8.568, 7.575, 11.826], [9.619, 8.668, 8.212], [2.504, 10.096, 6.78], [2.319, 4.42, 5.525], [2.261, 8.677, 5.978], [0.765, 8.012, 5.918], [6.092, 8.479, 11.87], [1.303, 0.606, 6.407], [10.314, 9.224, 5.307], [6.892, 6.954, 9.884], [5.412, 8.695, 6.201], [7.575, 3.194, 5.448], [2.303, 4.558, 11.813], [4.303, 0.891, 10.485], [3.504, 1.919, 9.528], [7.021, 7.23, 11.48], [8.718, 1.116, 10.957], [9.835, 4.162, 9.815], [4.936, 7.294, 6.944], [6.541, 5.391, 13.853], [0.366, 3.043, 10.328], [6.409, 2.52, 7.751], [6.594, 1.3, 8.812], [6.242, 6.45, 7.391], [1.386, 3.015, 9.056], [8.523, 5.543, 8.37], [9.594, 8.711, 11.356], [10.264, 0.127, 6.191], [8.069, 1.135, 9.464], [1.029, 3.573, 11.674], [2.342, 7.89, 10.209], [6.672, 5.895, 12.318], [4.943, 9.385, 14.514], [9.132, 2.937, 5.855], [0.816, 5.0, 5.779], [6.099, 10.469, 8.001], [1.743, 6.068, 11.978], [6.217, 2.586, 6.125], [9.75, 4.507, 8.244], [3.036, 8.218, 12.732], [9.269, 3.171, 7.459], [0.504, 5.069, 7.377], [4.152, 6.164, 6.067], [0.719, 6.55, 5.214], [4.22, 9.743, 10.157], [3.755, 4.588, 6.298], [5.022, 5.161, 14.253], [2.544, 9.824, 8.372], [3.454, 4.271, 7.861], [0.517, 8.455, 12.074], [7.463, 6.754, 8.383], [7.297, 3.915, 13.908], [7.923, 2.054, 12.038], [3.888, 0.28, 6.378], [4.923, 3.544, 5.799], [3.304, 8.716, 9.243], [9.679, 10.195, 7.654], [0.937, 3.109, 14.654], [2.851, 2.446, 22.834], [0.126, 2.438, 23.028], [4.256, 7.688, 23.324], [2.884, 0.689, 24.785], [8.135, 0.69, 24.785], [3.576, 4.074, 14.947], [9.569, 9.422, 19.153], [0.119, 5.934, 23.033], [8.129, 4.189, 24.799], [1.877, 5.636, 15.325], [3.846, 4.179, 21.252], [10.122, 4.292, 16.955], [1.254, 5.587, 18.916], [9.502, 4.185, 23.324], [2.879, 4.186, 24.794], [0.445, 0.683, 24.843], [4.461, 4.876, 16.804], [2.843, 5.932, 22.836], [7.242, 3.631, 18.535], [8.093, 5.932, 22.838], [0.21, 7.653, 19.271], [8.102, 2.448, 22.838], [0.126, 9.433, 23.025], [9.21, 4.44, 21.03], [1.566, 9.583, 19.033], [1.593, 2.437, 24.416], [8.132, 7.686, 24.789], [1.608, 7.556, 20.671], [5.691, 7.692, 24.854], [7.47, 1.687, 18.394], [2.871, 9.489, 20.754], [1.392, 7.591, 17.464], [1.349, 3.831, 20.595], [4.255, 4.189, 23.323], [6.844, 2.44, 24.421], [5.372, 9.437, 23.032], [3.063, 3.993, 13.074], [9.499, 0.559, 21.197], [6.092, 6.68, 17.876], [9.402, 7.69, 21.162], [6.197, 5.562, 20.217], [1.589, 0.671, 21.082], [0.441, 7.686, 24.848], [2.66, 5.81, 17.377], [5.695, 0.689, 24.846], [9.507, 7.684, 23.321], [5.688, 4.189, 24.852], [8.208, 9.589, 20.707], [4.261, 0.691, 23.32], [2.88, 7.685, 24.791], [6.839, 5.938, 24.424], [5.376, 2.441, 23.031], [0.278, 0.653, 19.608], [5.369, 5.94, 23.037], [5.289, 7.482, 19.622], [2.85, 9.436, 22.835], [2.486, 5.608, 20.749], [10.211, 4.176, 19.323], [4.115, 2.235, 15.447], [1.592, 9.433, 24.416], [9.286, 6.121, 19.057], [8.102, 9.436, 22.836], [2.947, 2.35, 20.678], [0.438, 4.184, 24.85], [9.512, 0.685, 23.318], [6.842, 9.437, 24.418], [4.074, 0.645, 21.128], [3.417, 0.198, 16.673], [1.588, 5.933, 24.42], [6.97, 7.977, 20.492], [5.551, 4.617, 18.522], [2.808, 9.028, 17.476], [5.788, 7.602, 16.094], [6.288, 9.391, 16.704], [4.062, 0.774, 12.085], [3.78, 5.978, 19.147], [9.464, 0.606, 15.415], [4.087, 9.016, 19.041], [5.781, 1.578, 17.313], [5.414, 0.45, 15.697], [4.244, 3.041, 19.007], [4.098, 7.725, 21.25], [8.062, 6.125, 20.737], [8.9, 10.152, 11.627], [2.278, 3.773, 16.818], [4.558, 9.404, 12.605], [9.101, 2.024, 14.353], [9.8, 5.228, 14.416], [7.08, 0.428, 19.798], [9.197, 9.659, 14.627], [0.552, 0.636, 15.98], [1.99, 1.743, 18.842], [7.005, 6.582, 14.896], [3.78, 7.497, 16.525], [3.379, 2.132, 17.422], [9.616, 2.222, 18.901], [8.427, 0.723, 16.801], [0.424, 4.515, 15.426]]}, "structure_after_r2SCAN": {"cell_angstrom": [10.5, 10.5, 30.0], "elements": "O Si O O Si O O O O O O O Si Si O O Si Si O O Si O O O O O O Si Si O Si Si O Si Si Si O Si O O O Si Si O O O O O Si Si O O Si Si O O O O O O Si O O O O Si O O O O Si O O O O Hf O O Hf O O O O O O O Hf O O O O O O Hf O O O O Hf O O O Hf Hf O O Hf Hf O O O O O O O O Hf O Hf O Hf Hf O Hf O Hf O Hf O Hf Hf O Hf O O Hf O Hf Hf O O Hf O Hf Sn Sn O O O Tc O O Sn O O Sn O O Sn O O O O O O O O Sn O O Tc", "tags": "111010100010011100000100100111111011000101011111000100100001010010110010122222112211112221212122112212111122211111121222122221212111212122211211111111111111111111111111111", "positions_angstrom": [[3.335, 4.34, 10.53], [1.964, 7.674, 11.807], [10.342, 1.665, 10.568], [10.174, 3.996, 5.146], [8.083, 2.358, 13.464], [6.128, 1.006, 5.624], [5.848, 1.386, 10.23], [4.032, 7.667, 8.248], [0.287, 7.834, 7.462], [8.171, 8.088, 7.812], [7.136, 1.37, 14.26], [9.475, 1.37, 5.538], [5.433, 10.312, 6.519], [3.048, 3.443, 9.199], [9.897, 8.567, 9.768], [8.525, 7.724, 11.854], [9.619, 8.668, 8.212], [2.504, 10.096, 6.78], [2.319, 4.42, 5.525], [2.261, 8.677, 5.978], [0.765, 8.012, 5.918], [5.924, 8.246, 11.97], [1.303, 0.606, 6.407], [10.314, 9.224, 5.307], [6.908, 6.991, 9.882], [5.412, 8.695, 6.201], [7.575, 3.194, 5.448], [2.448, 4.548, 11.91], [4.336, 0.888, 10.447], [3.593, 1.91, 9.439], [7.042, 7.209, 11.484], [8.84, 1.149, 10.825], [9.912, 4.21, 9.824], [4.936, 7.294, 6.944], [7.06, 5.251, 13.762], [0.466, 3.115, 10.347], [6.409, 2.52, 7.751], [6.594, 1.3, 8.812], [6.242, 6.45, 7.391], [1.483, 3.092, 9.093], [8.523, 5.543, 8.37], [9.636, 8.74, 11.344], [10.264, 0.127, 6.191], [8.106, 1.122, 9.382], [1.142, 3.597, 11.716], [2.403, 7.92, 10.258], [6.975, 5.785, 12.238], [5.057, 9.702, 14.482], [9.132, 2.937, 5.855], [0.816, 5.0, 5.779], [6.099, 10.469, 8.001], [1.919, 6.078, 12.026], [6.217, 2.586, 6.125], [9.75, 4.507, 8.244], [3.013, 8.345, 12.812], [9.269, 3.171, 7.459], [0.504, 5.069, 7.377], [4.152, 6.164, 6.067], [0.719, 6.55, 5.214], [4.29, 9.748, 10.111], [3.755, 4.588, 6.298], [5.607, 4.727, 14.122], [2.544, 9.824, 8.372], [3.454, 4.271, 7.861], [0.532, 8.398, 12.073], [7.463, 6.754, 8.383], [8.043, 3.933, 13.823], [8.078, 2.143, 11.864], [3.888, 0.28, 6.378], [4.923, 3.544, 5.799], [3.329, 8.73, 9.245], [9.679, 10.195, 7.654], [1.068, 3.192, 14.986], [3.694, 2.496, 22.968], [0.968, 2.487, 23.163], [5.098, 7.737, 23.458], [3.726, 0.738, 24.919], [8.978, 0.739, 24.92], [4.074, 4.061, 15.005], [10.406, 9.459, 19.292], [0.962, 5.984, 23.167], [8.972, 4.238, 24.934], [2.491, 5.674, 15.482], [4.695, 4.22, 21.358], [10.792, 4.594, 17.257], [2.065, 5.642, 19.113], [10.345, 4.234, 23.459], [3.722, 4.236, 24.929], [1.287, 0.732, 24.978], [5.167, 4.957, 16.811], [3.685, 5.981, 22.971], [7.974, 3.605, 18.48], [8.935, 5.982, 22.973], [1.012, 7.683, 19.456], [8.945, 2.498, 22.973], [0.968, 9.482, 23.16], [10.01, 4.472, 21.185], [2.398, 9.645, 19.179], [2.436, 2.486, 24.551], [8.975, 7.735, 24.924], [2.446, 7.617, 20.817], [6.533, 7.742, 24.988], [8.318, 1.686, 18.316], [3.702, 9.546, 20.888], [2.167, 7.628, 17.623], [2.186, 3.879, 20.776], [5.098, 4.238, 23.458], [7.687, 2.49, 24.555], [6.214, 9.486, 23.167], [3.164, 4.068, 13.246], [10.295, 0.605, 21.327], [6.898, 6.71, 17.954], [10.218, 7.747, 21.296], [7.037, 5.563, 20.26], [2.416, 0.711, 21.225], [1.283, 7.735, 24.983], [3.391, 5.846, 17.515], [6.538, 0.738, 24.981], [10.35, 7.733, 23.456], [6.531, 4.238, 24.987], [9.022, 9.646, 20.816], [5.104, 0.74, 23.455], [3.723, 7.735, 24.926], [7.682, 5.987, 24.559], [6.219, 2.491, 23.166], [1.076, 0.702, 19.76], [6.211, 5.99, 23.172], [6.098, 7.483, 19.766], [3.692, 9.485, 22.97], [3.331, 5.658, 20.902], [11.044, 4.204, 19.52], [4.657, 2.254, 15.558], [2.434, 9.482, 24.551], [10.093, 6.164, 19.244], [8.944, 9.485, 22.971], [3.778, 2.398, 20.825], [1.28, 4.234, 24.985], [10.355, 0.734, 23.453], [7.685, 9.487, 24.553], [4.91, 0.691, 21.232], [4.142, 0.254, 16.894], [2.431, 5.982, 24.555], [7.782, 8.001, 20.629], [6.336, 4.641, 18.56], [3.587, 9.047, 17.625], [6.471, 7.48, 16.184], [6.976, 9.34, 16.356], [4.027, 0.797, 12.028], [4.591, 6.004, 19.242], [10.069, 0.524, 15.082], [4.915, 9.012, 19.136], [6.663, 1.494, 17.23], [5.978, 0.488, 15.66], [5.041, 3.07, 19.044], [4.937, 7.753, 21.373], [8.868, 6.162, 20.888], [9.036, 10.227, 11.574], [2.935, 3.821, 16.955], [4.575, 9.469, 12.653], [9.644, 1.815, 13.903], [10.315, 5.576, 14.756], [7.968, 0.429, 19.74], [9.417, 9.563, 14.604], [1.225, 0.318, 15.206], [2.747, 1.832, 19.006], [7.424, 6.448, 14.812], [4.484, 7.524, 16.604], [4.047, 2.198, 17.54], [10.442, 2.282, 19.01], [9.445, 0.935, 16.658], [0.93, 4.728, 15.662]]}, "run_times": ["melt and quench of 2 cells with the learned potential PET-MAD, 64 runs (171 atoms): 4,347 to 7,940 s each on 4 vCPUs (AMD EPYC).", "r²SCAN relaxation, 126 runs (171 atoms): 133 to 1,594 s each on 16 vCPUs (AMD EPYC, Intel Xeon).", "HSE06 single point, 4 runs (171 atoms): 742 to 1,314 s each on 16 vCPUs (AMD EPYC)."]}